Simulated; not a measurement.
{"formula": "NiV2(PO4)3", "space_group": "P-1", "property": "orbital make-up of the electronic states", "method": {"name": "r²SCAN+U (U = 2.4 eV on Ni and 1 eV on V), with Löwdin's projections of the states", "program": "our DFT code", "known_error": "In our tests on eleven compounds of Cr to Ni, VASP's U, which acts on other orbitals than our DFT code's, gave the d states 1 to 9 points more of the valence edge, in one made the lowest empty state another band's, and moved the d states' centre up by up to 0.4 eV and the anion's p down by up to 0.6 in the five where those were compared, while another choice of orbitals often changes a share by 10 to 60% of itself."}, "notes": ["Our DFT code projects the states on free atoms' orbitals, made orthogonal by Löwdin's method, and our own script averages over energy, so counts and shares are approximate.", "A shell's centre is the mean energy of the middle 80% of its filled states, over all its element's atoms, and its marks are the means around their 10% and 90% points. Its count includes its share of the bonds, so a formally empty shell has one too.", "What a shell has below the lowest energy that is counted, as in the 2s bands of N, O and F, is left out, so its count can be short.", "Energies are from the valence-band top, and states are counted down to −12 eV. A shell may have gaps between its marks, so its centre is a mean and needn't be a level. Weight in a distant band can pull a mark far out, and the centre too.", "The U lowers the filled states of the shell that it acts on and raises the empty ones, so these figures depend on its size.", "The shares of the highest filled and the lowest empty state are means over any states that are degenerate with them. Those within 0.3 eV can differ, since a flatter band nearby can outweigh that state.", "The rest of the states lies in shells that aren't named, such as most elements' outer s, or in no orbital, as between the atoms. Most metals' empty p shells aren't projected on, so their neighbours' counts and shares take in part of that weight.", "The remaining notes are on the crystal's structure and ground state.", "The crystal's structure is within 0.1 Å of space group R-3c.", "In our tests on oxides, the gap in r²SCAN with a U missed measured ones by 0.5 eV on average, and was about as often too wide as too narrow.", "r²SCAN+U can choose the wrong magnetic order, or give one to a crystal that really has none.", "With a U, an order of the d orbitals can distort a crystal far more than it really does."], "caution": "The crystal's structure or ground state is in some doubt; see the notes after the results.", "values": {"filled_shells": {"Ni 3d": {"electrons_per_atom": 8.2, "centre_eV": -4.65, "lower_mark_eV": -7.1, "upper_mark_eV": -3.2}, "V 3d": {"electrons_per_atom": 3.0, "centre_eV": -3.57, "lower_mark_eV": -8.3, "upper_mark_eV": -0.2}, "P 3p": {"electrons_per_atom": 1.0, "centre_eV": -7.08, "lower_mark_eV": -8.4, "upper_mark_eV": -4.2}, "O 2p": {"electrons_per_atom": 5.0, "centre_eV": -4.88, "lower_mark_eV": -8.5, "upper_mark_eV": -2.4}}, "shares_within_0.3_eV_of_the_valence_band_top_percent": {"V 3d": 74, "O 2p": 21, "P 3p": 2, "the rest": 3}, "shares_within_0.3_eV_of_the_conduction_band_bottom_percent": {"V 3d": 75, "O 2p": 21, "P 3p": 1, "the rest": 3}, "shares_of_the_highest_filled_state_percent": {"V 3d": 70, "O 2p": 26, "P 3p": 1, "Ni 3d": 1, "the rest": 2}, "shares_of_the_lowest_empty_state_percent": {"V 3d": 77, "O 2p": 19, "P 3p": 1, "the rest": 3}, "other_spins_edge_below_the_valence_band_top_eV": 1.86, "other_spins_edge_above_the_conduction_band_bottom_eV": 1.05, "top_and_bottom_have_opposite_spins": false}, "structure": {"cell": {"a": 8.34, "b": 8.362, "c": 8.396, "alpha": 61.01, "beta": 61.29, "gamma": 61.26}, "sites": [["Ni", "1a", 0, 0, 0], ["Ni", "1h", 0.5, 0.5, 0.5], ["V", "2i", 0.1426, 0.1386, 0.14], ["V", "2i", 0.3566, 0.3573, 0.357], ["P", "2i", 0.044, 0.7493, 0.4569], ["P", "2i", 0.25, 0.543, 0.9564], ["P", "2i", 0.4563, 0.0433, 0.7485], ["O", "2i", 0.0073, 0.8122, 0.6139], ["O", "2i", 0.0542, 0.9083, 0.2579], ["O", "2i", 0.0914, 0.7414, 0.9465], ["O", "2i", 0.1162, 0.3228, 0.4987], ["O", "2i", 0.1858, 0.3851, 0.9916], ["O", "2i", 0.2445, 0.5873, 0.4364], ["O", "2i", 0.2583, 0.0523, 0.9054], ["O", "2i", 0.3219, 0.4961, 0.1165], ["O", "2i", 0.387, 0.9935, 0.1842], ["O", "2i", 0.4126, 0.5615, 0.7577], ["O", "2i", 0.4404, 0.2429, 0.5857], ["O", "2i", 0.4956, 0.1168, 0.3236]], "relaxed_in": "r²SCAN+U (U = 2.4 eV on Ni and 1 eV on V)", "starting_structure": "a calculated one from the Materials Project"}, "ground_state": {"method": "r²SCAN+U", "program": "our DFT code", "energy_above_hull_meV_per_atom": 20, "magnetic_order": "ferrimagnetic"}, "notes_on_the_results": {"notes": ["The remaining notes are on the crystal's structure and ground state.", "The crystal's relaxation began in space group R-3c with 36 atoms in the primitive cell, and didn't keep that symmetry.", "The electrons with a U may settle in several states, and this is the lowest that a search found in this cell."]}, "run_times": {"this_property": ["Our DFT code, r²SCAN+U single point with density of states (36 atoms, 5×5×5 k-mesh, 8×8×8 k-mesh for the density of states, spin-polarised): 7.1 min on 16 vCPUs (AMD EPYC)."]}}